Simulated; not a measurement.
{"subject": "A step of wet etching: the Si–O bond of Si(OH)₃–OTi(OH)₃, attacked in water by HF₂⁻, with 3 further water molecules", "context": "The cluster is a free molecule that stands for one site of a silicate of Ti, with no lattice to hold it. A metal starts with at most four neighbours here, fewer than it has in many solids, and so may react far more easily than its film. Its levels include its uptake of water, which is taken to be fast, so they aren't like for like with a nonmetal's. It can take up only the case's own few waters, which it shares with any second metal, so it may still have too few. The etchant is met in buffered and dilute HF. Clusters and etchants are crossed systematically, so this needn't be a workable etch, and one step's rate isn't a film's etch rate.", "cluster_smiles": "[OH][Ti]([OH])([OH])[O:2][Si:1](O)(O)O", "etchant_smiles": "[F-:3].F", "numbered_atoms": "1 is the centre, 2 leaves it, and 3 or an atom like it attacks. Protons on N, O, S and halogens are free to move, so the names are of the starting forms.", "total_charge": -1, "method": {"search": "A learned potential (OrbMol-v2), with a correction for the solvent that we fitted to DFT, searched at random for the complexes, intermediates and saddles, with protons passing directly or by way of the other molecules. It kept only paths on which the named etchant breaks the named bond, though a water may bind the centre too, and which leave the cluster's other bonds whole. So an attack by another of the molecules, on another bond or on a capping group may be faster. It also left out structures with a further bridge to a metal, which can be much lower. Most of that search ran on a quicker network that we taught to copy the potential, which then refined the lowest. A second search tried more of the waters on each metal, and other ways of sharing them and their protons, at the minima and saddles of the likelier paths, and a third did so again at those that then seemed to decide the barrier. DFT converged those that seemed clearly lower, and ωB97M-V chose among them. B3LYP-D4 binds each of a metal's ligands about 10 kJ/mol more weakly than ωB97M-V. That, and its liking for H₃O⁺, were then allowed for in choosing those forms, the paths and the side wells. All structures are closed shells, so no path by way of radicals, or of the solid's own electrons and holes, was searched.", "structures_and_vibrations": "B3LYP-D4 in PySCF, in a C-PCM continuum of water with SMD's radii (but at least 2 Å for metals), then converged the lowest candidates, followed each saddle downhill to both its ends by relaxations in short steps, and gave the vibrations, by differences of its forces. Its basis is def2-SVP on H to F, and def2-TZVP on heavier atoms without the main groups' f functions, with diffuse functions on N, chalcogens and halogens. Every structure, vibration and energy here is from DFT or beyond. ", "energies": "Final energies are single points by PySCF, in the def2-TZVPD basis with density fitting, in SMD's continuum of water at 25 °C, with SMD18's radii for Br and I and at least 2 Å for each metal. Elements past Kr have def2's scalar-relativistic core potentials, and there is no other relativity, no spin–orbit coupling and no counterpoise correction. The second continuum is C-PCM, with 1.2 times the van der Waals radii (1.32 Å for H, and at least 2.4 Å for metals) and no surface tensions. The values in a vacuum are on the same structures. There most ions with two or more negative charges don't bind their last electrons, which only the basis holds in. CCSD(T) is a composite estimate of its basis limit in a vacuum, with ωB97M-V's solvation energy added: Hartree–Fock in quadruple zeta, MP2's correlation extrapolated from triple and quadruple zeta (both by PySCF), and Psi4's DLPNO-CCSD(T) less its local MP2 in triple zeta, with its normal cut-offs, but for a tight one on pairs and looser ones on triples. The bases are jun-cc-pV(n+d)Z for H, B to F and Al to Cl, cc-pwCVnZ for the d block, and aug-cc-pwCVnZ less its highest diffuse shell for the heavier p block, with core potentials from Cu on. The d block's outer cores and the heavier p block's d shells are correlated, and other cores are frozen. On 14 small reactions of ours, the local approximation was 0.014 eV (0.6% of their mean size) from canonical CCSD(T) on average, and at most 0.04 eV (3%), and bound every complex a little too weakly.", "charges_and_bond_orders": "Charges, Wiberg's bond orders (both in intrinsic atomic orbitals) and frontier levels are ωB97M-V's in SMD. Atoms are numbered by their lines in that point's own structure, and angles are in degrees.", "free_energies": "A free energy adds to each method's energy the zero-point and thermal terms of a rigid rotor and harmonic oscillator, with Grimme's free-rotor entropy for soft modes, at 1 mol/L. Each state is the lowest arrangement that was found for it, with no symmetry number or entropy of conformers, so values are for one bond. Changes of conformer and of hydrogen bonds, the moves of protons away from an intermediate's centre or within the reactants' and products' complexes, and a metal's uptake of water are all taken to be fast.", "barriers_and_rates": "The barrier is the largest rise in free energy along the path, from the separate reactants, their complex, or any intermediate that is reached before that rise's top. B3LYP-D4, with estimated thermal terms, judges which minima off the path are so reached. But where such a minimum seemed deep enough to raise the barrier, and its way in lay within about 30 kJ/mol of that top, ωB97M-V at 25 °C settles it for all methods. Every method's barrier is along the path that is lowest by ωB97M-V, which needn't be its own lowest. Rates are Eyring's, with no tunnelling or recrossing. The continuum is that of pure water at 25 °C at every temperature, which is a rough stand-in for a hot or concentrated bath, and its own entropy is counted in the energy. Bringing molecules together costs a gas's entropy here, so a barrier from the separate reactants probably grows too fast with temperature, by roughly 15 kJ/mol in 100 K, and these rates give no reliable activation energy."}, "known_errors": "These calculations missed their check against measurements, in every method. On 31 measured rates of molecules in water, ωB97M-V's barriers are 13 kJ/mol (17%) off on average, which is over a hundredfold in rate. It orders 49 of 53 clearly different pairs of molecules' rates rightly, but its differences are about as far off as the measured ones are large. Against 19 etch rates of Si, Ge and their compounds, each taken as one site's barrier, it's 27 kJ/mol (30%) off, and orders only 16 of 21 clear pairs rightly, so it doesn't predict selectivities. Its 22 activation energies are 30 kJ/mol (51%) too low on average. No molecule tested an oxidation, fluoride's attack on Si, or any bond of Si or Ge but Si–O, and nothing tested HfO₂, ZrO₂, a low-k film or any III–V compound but AlN. For Si–O bonds, ωB97M-V's barriers are 13 kJ/mol (19%) too high on average for four methylsiloxanes with H₃O⁺ and OH⁻, but 30 (30%) too low against six etch rates of silica. In our own tests, three new searches in place of the one, with an earlier and less thorough way of following them up, moved 102 barriers by 4 kJ/mol (6%) on average, 13 of them by over 10, and by at most 26. Converging and vibrating the structures again in a triple-zeta basis on every atom moved 21 smaller cases' barriers by 1.2 kJ/mol (1.4%) on average, and by at most 4. The forces leave out the grid's response. Adding it, on a finer grid, moved 34 structures' free energies by 0.3 kJ/mol on average (0.4% of a typical barrier), and by at most 3.", "separate_reactants": {"about": "The zero of every level is the cluster alone at 1 mol/L, and the etchant together with its waters at 1 mol/L, each in the continuum. Its metal has taken up no more water there, so the other levels include any that it then binds. The etchant's waters are arranged as in a further search, for forms with fewer hydrogen bonds, whose softer vibrations lower the free energy. ", "cluster": {"centre": "Si2", "centre's_charge": 1.95, "centre's_neighbours": [{"atoms": "Si2–O5", "group": "O(Ti), which leaves", "length_ang": 1.634, "bond_order": 0.74, "charge": -0.91, "hydrogen_bonds_accepted": 0}, {"atoms": "Si2–O1", "group": "OH", "length_ang": 1.634, "bond_order": 0.75, "charge": -0.92, "hydrogen_bonds_accepted": 0, "angle_from_the_leaving_atom": 112}, {"atoms": "Si2–O3", "group": "OH", "length_ang": 1.634, "bond_order": 0.74, "charge": -0.92, "hydrogen_bonds_accepted": 0, "angle_from_the_leaving_atom": 112}, {"atoms": "Si2–O4", "group": "OH", "length_ang": 1.641, "bond_order": 0.74, "charge": -0.93, "hydrogen_bonds_accepted": 0, "angle_from_the_leaving_atom": 107}], "highest_filled_eV": -11.263, "lowest_empty_eV": 0.496}, "etchant_with_its_waters": {"molecules": "HF₂⁻ + 3 H₂O", "highest_filled_eV": -11.33, "imaginary_modes_counted_as_real_per_cm": ["52i"]}}, "mechanism": "associative: the centre takes a new group, and the bond breaks afterwards", "lowest_path_found": [{"point": "the reactants' complex", "molecules": "SiTiH₁₁O₉⁺ + 2 F⁻ + H₂O", "free_energy_at_25_C_kJ_per_mol": {"ωB97M-V": -2.7, "PBE0-D3(BJ)": 2.5, "r²SCAN-D4": -16.7, "LC-ωPBE-D3(BJ)": 4.6, "ωB97M-V in C-PCM": -12.0}, "energy_without_thermal_terms_by_ωB97M-V_kJ_per_mol": -103.5, "centre": "Si6", "centre's_charge": 1.92, "centre's_neighbours": [{"atoms": "Si6–O5", "group": "O(Ti), which leaves", "length_ang": 1.632, "bond_order": 0.74, "charge": -0.89, "hydrogen_bonds_accepted": 0}, {"atoms": "Si6–O7", "group": "OH", "length_ang": 1.644, "bond_order": 0.73, "charge": -0.92, "hydrogen_bonds_accepted": 0, "angle_from_the_leaving_atom": 112}, {"atoms": "Si6–O8", "group": "OH", "length_ang": 1.635, "bond_order": 0.76, "charge": -0.96, "hydrogen_bonds_accepted": 0, "angle_from_the_leaving_atom": 109}, {"atoms": "Si6–O9", "group": "OH", "length_ang": 1.631, "bond_order": 0.76, "charge": -0.96, "hydrogen_bonds_accepted": 0, "angle_from_the_leaving_atom": 111}]}, {"point": "saddle 1", "what": "Between the two ends of its descents, Si6–F10 forms.", "unstable_mode_per_cm": "182i", "that_mode_mostly_changes": ["Si6–F10"], "free_energy_at_25_C_kJ_per_mol": {"ωB97M-V": 32.0, "PBE0-D3(BJ)": 45.6, "r²SCAN-D4": 23.0, "LC-ωPBE-D3(BJ)": 43.7, "ωB97M-V in C-PCM": 23.3}, "energy_without_thermal_terms_by_ωB97M-V_kJ_per_mol": -72.9, "centre": "Si6", "centre's_charge": 1.9, "centre's_neighbours": [{"atoms": "Si6–O5", "group": "O(Ti), which leaves", "length_ang": 1.649, "bond_order": 0.7, "charge": -0.85, "hydrogen_bonds_accepted": 0}, {"atoms": "Si6–O7", "group": "OH", "length_ang": 1.682, "bond_order": 0.66, "charge": -0.94, "hydrogen_bonds_accepted": 0, "angle_from_the_leaving_atom": 102}, {"atoms": "Si6–O8", "group": "OH", "length_ang": 1.65, "bond_order": 0.74, "charge": -0.91, "hydrogen_bonds_accepted": 0, "angle_from_the_leaving_atom": 119}, {"atoms": "Si6–O9", "group": "OH", "length_ang": 1.671, "bond_order": 0.69, "charge": -0.91, "hydrogen_bonds_accepted": 1, "angle_from_the_leaving_atom": 113}, {"atoms": "Si6–F10", "group": "F", "length_ang": 2.166, "bond_order": 0.23, "charge": -0.69, "hydrogen_bonds_accepted": 1, "angle_from_the_leaving_atom": 84}]}, {"point": "intermediate 1", "what": "an adduct", "molecules": "SiTiH₁₁O₉F + F⁻ + H₂O", "free_energy_at_25_C_kJ_per_mol": {"ωB97M-V": 6.7, "PBE0-D3(BJ)": 19.4, "r²SCAN-D4": -1.9, "LC-ωPBE-D3(BJ)": 17.2, "ωB97M-V in C-PCM": -6.6}, "energy_without_thermal_terms_by_ωB97M-V_kJ_per_mol": -103.3, "centre": "Si6", "centre's_charge": 1.9, "centre's_neighbours": [{"atoms": "Si6–O5", "group": "O(Ti), which leaves", "length_ang": 1.756, "bond_order": 0.54, "charge": -0.81, "hydrogen_bonds_accepted": 0}, {"atoms": "Si6–O7", "group": "OH", "length_ang": 1.678, "bond_order": 0.7, "charge": -0.93, "hydrogen_bonds_accepted": 0, "angle_from_the_leaving_atom": 92}, {"atoms": "Si6–O8", "group": "OH", "length_ang": 1.694, "bond_order": 0.65, "charge": -0.89, "hydrogen_bonds_accepted": 1, "angle_from_the_leaving_atom": 90}, {"atoms": "Si6–O9", "group": "OH", "length_ang": 1.695, "bond_order": 0.65, "charge": -0.89, "hydrogen_bonds_accepted": 1, "angle_from_the_leaving_atom": 90}, {"atoms": "Si6–F10", "group": "F", "length_ang": 1.73, "bond_order": 0.48, "charge": -0.66, "hydrogen_bonds_accepted": 0, "angle_from_the_leaving_atom": 179}]}, {"point": "saddle 2", "what": "Between the two ends of its descents, Si6–O5 breaks.", "unstable_mode_per_cm": "162i", "that_mode_mostly_changes": ["O5–Si6"], "free_energy_at_25_C_kJ_per_mol": {"ωB97M-V": 26.8, "PBE0-D3(BJ)": 42.4, "r²SCAN-D4": 21.6, "LC-ωPBE-D3(BJ)": 38.5, "ωB97M-V in C-PCM": 20.4}, "energy_without_thermal_terms_by_ωB97M-V_kJ_per_mol": -68.2, "centre": "Si6", "centre's_charge": 1.93, "centre's_neighbours": [{"atoms": "Si6–O5", "group": "O(Ti), which leaves", "length_ang": 2.247, "bond_order": 0.24, "charge": -0.7, "hydrogen_bonds_accepted": 0}, {"atoms": "Si6–O7", "group": "OH", "length_ang": 1.641, "bond_order": 0.76, "charge": -0.94, "hydrogen_bonds_accepted": 0, "angle_from_the_leaving_atom": 86}, {"atoms": "Si6–O8", "group": "OH", "length_ang": 1.659, "bond_order": 0.71, "charge": -0.93, "hydrogen_bonds_accepted": 0, "angle_from_the_leaving_atom": 81}, {"atoms": "Si6–O9", "group": "OH", "length_ang": 1.634, "bond_order": 0.76, "charge": -0.95, "hydrogen_bonds_accepted": 0, "angle_from_the_leaving_atom": 86}, {"atoms": "Si6–F10", "group": "F", "length_ang": 1.657, "bond_order": 0.54, "charge": -0.64, "hydrogen_bonds_accepted": 0, "angle_from_the_leaving_atom": 175}]}, {"point": "the products' complex", "molecules": "TiH₈O₆ + SiH₃O₃F + F⁻ + H₂O", "free_energy_at_25_C_kJ_per_mol": {"ωB97M-V": 7.3, "PBE0-D3(BJ)": 15.3, "r²SCAN-D4": -3.3, "LC-ωPBE-D3(BJ)": 16.1, "ωB97M-V in C-PCM": 2.5}, "energy_without_thermal_terms_by_ωB97M-V_kJ_per_mol": -87.1, "centre": "Si6", "centre's_charge": 1.98, "centre's_neighbours": [{"atoms": "Si6–O5", "group": "O(Ti), which leaves", "length_ang": 3.526, "bond_order": 0, "charge": -0.71, "hydrogen_bonds_accepted": 1}, {"atoms": "Si6–O7", "group": "OH", "length_ang": 1.622, "bond_order": 0.78, "charge": -0.96, "hydrogen_bonds_accepted": 0}, {"atoms": "Si6–O8", "group": "OH", "length_ang": 1.623, "bond_order": 0.78, "charge": -0.96, "hydrogen_bonds_accepted": 0}, {"atoms": "Si6–O9", "group": "OH", "length_ang": 1.626, "bond_order": 0.77, "charge": -0.96, "hydrogen_bonds_accepted": 0}, {"atoms": "Si6–F10", "group": "F", "length_ang": 1.614, "bond_order": 0.61, "charge": -0.6, "hydrogen_bonds_accepted": 0}]}], "barrier": {"at_25_C_kJ_per_mol": {"ωB97M-V": 34.8, "PBE0-D3(BJ)": 45.6, "r²SCAN-D4": 39.8, "LC-ωPBE-D3(BJ)": 43.7, "ωB97M-V in C-PCM": 35.3}, "range_over_the_methods_kJ_per_mol": 10.8, "that_range_as_percent_of_ωB97M-V's_barrier": 31, "by_ωB97M-V_it_runs": "from the reactants' complex to saddle 1", "its_parts_by_ωB97M-V_kJ_per_mol": {"energy_in_a_vacuum": -14.3, "the_continuum": 44.9, "zero_point_energy": 0.9, "thermal_enthalpy": -2.1, "minus_T_times_entropy": 5.3}, "the_same_rise_by_the_structures'_B3LYP-D4_kJ_per_mol": 52.5}, "rates": [{"celsius": 25, "barrier_by_ωB97M-V_kJ_per_mol": 34.8, "log10_of_the_rate_per_second_with_1_mol_per_L_of_etchant": {"ωB97M-V": 6.7, "PBE0-D3(BJ)": 4.8, "r²SCAN-D4": 5.8, "LC-ωPBE-D3(BJ)": 5.1, "ωB97M-V in C-PCM": 6.6}}, {"celsius": 80, "barrier_by_ωB97M-V_kJ_per_mol": 46.9, "log10_of_the_rate_per_second_with_1_mol_per_L_of_etchant": {"ωB97M-V": 5.9, "PBE0-D3(BJ)": 3.9, "r²SCAN-D4": 6.9, "LC-ωPBE-D3(BJ)": 4.2, "ωB97M-V in C-PCM": 7.2}}], "net_reaction": {"about": "That bond's reaction with the neutral reagent, between separate molecules in the continuum with no explicit water, each at 1 mol/L but for water, which is pure. Against eight measured equilibria, ωB97M-V's net reactions are 28 kJ/mol (109%) too favourable for the four in which HF replaces a borate's OH, and 6 (47%) off on average for the rest. Against the NBS tables (Wagman et al., J. Phys. Chem. Ref. Data 11, Suppl. 2, 1982), ωB97M-V in SMD hydrates a lone HF 14 kJ/mol (43%) too weakly, and a water 4 kJ/mol (16%) too strongly, which by itself makes the side with HF too high.", "smiles": "F + O[Si](O)(O)[O][Ti]([OH])([OH])[OH] >> O[Si](O)(O)F + [OH][Ti]([OH])([OH])[OH]", "free_energy_at_25_C_kJ_per_mol": {"ωB97M-V": -31.1, "PBE0-D3(BJ)": -27.8, "r²SCAN-D4": -32.6, "LC-ωPBE-D3(BJ)": -28.3, "CCSD(T)": -26.4, "ωB97M-V in C-PCM": -29.3}, "energy_without_thermal_terms_by_ωB97M-V_kJ_per_mol": -9.4}, "other_saddles_or_held_points": {"about": "These are the structures' own B3LYP-D4 energies, with no thermal terms, above the reactants' complex. None is on the paths above.", "list": [{"between": ["intermediate 1", "an adduct"], "is_a_saddle": true, "energy_kJ_per_mol": 39.5, "changing_bonds_ang": ["O–H 1.19", "F–H 1.16"]}, {"between": ["the products' complex", "an adduct"], "is_a_saddle": true, "energy_kJ_per_mol": 55.3, "changing_bonds_ang": ["O–Si 2.24"]}, {"between": ["the reactants' complex", "an adduct"], "is_a_saddle": true, "energy_kJ_per_mol": 57.9, "changing_bonds_ang": ["Si–F 2.32", "O–H 1.42", "F–H 1.01"]}, {"between": ["intermediate 1", "an adduct"], "is_a_saddle": true, "energy_kJ_per_mol": 60.3, "changing_bonds_ang": ["O–H 1.22", "F–H 1.40", "O–H 1.20", "O–H 1.04"]}]}, "starts_in_the_search": 9273, "series": ["Si(OH)₃ bound to a metal through O, in which what changes is the group that leaves", "Si(OH)₃–OTi(OH)₃ with each etchant"], "structures_ang": {"the separate cluster": ["O 0.521 -0.227 -2.953", "Si -0.075 0.520 -1.628", "O 0.066 2.094 -2.047", "O -1.636 0.092 -1.358", "O 0.772 0.167 -0.277", "Ti 0.505 -0.461 1.419", "O 1.384 -2.027 1.698", "O -1.304 -0.715 1.428", "O 1.057 0.700 2.686", "H 0.491 -1.194 -2.992", "H -0.253 2.767 -1.428", "H -1.828 -0.224 -0.451", "H 1.195 -2.852 1.221", "H -1.922 -0.311 2.059", "H 1.029 1.670 2.623"], "the reactants' complex": ["O 0.553 -1.583 -1.462", "Ti 1.203 -0.345 -0.353", "O 2.089 0.795 -2.048", "O 1.914 1.497 0.648", "O 0.331 -0.724 1.221", "Si -0.961 -0.558 2.204", "O -0.847 -1.534 3.521", "O -1.054 0.992 2.718", "O -2.324 -1.078 1.474", "F -0.236 2.757 1.028", "F -2.663 -0.074 -0.866", "O 2.892 -1.024 -0.080", "O -1.927 -2.123 -2.227", "O -0.368 1.016 -0.888", "H -0.365 -1.819 -1.791", "H 2.636 0.262 -2.648", "H 1.145 2.112 0.869", "H -0.155 -1.337 4.169", "H -0.756 1.714 2.091", "H -2.511 -0.703 0.564", "H 2.533 2.015 0.111", "H 1.413 1.215 -2.605", "H 3.560 -0.563 0.451", "H -2.072 -1.962 -3.172", "H -2.309 -1.327 -1.756", "H -0.435 1.781 -0.251", "H -1.288 0.598 -0.924"], "saddle 1": ["O 0.368 -1.382 0.445", "Ti -0.663 0.435 1.134", "O 0.656 1.398 -0.224", "O -1.270 1.995 1.869", "O -1.774 0.251 -0.290", "Si -1.936 -0.410 -1.792", "O -3.018 -1.664 -1.501", "O -2.893 0.349 -2.902", "O -0.606 -1.318 -2.241", "F -0.593 1.180 -2.396", "F 2.734 -1.137 1.373", "O 1.150 0.579 2.311", "O 3.206 0.567 -0.521", "O -1.407 -0.702 2.403", "H 3.161 -0.108 0.210", "H 0.233 1.375 -1.142", "H 0.987 0.434 3.256", "H -2.769 -2.266 -0.787", "H -2.451 1.131 -3.265", "H 0.091 -0.755 -2.616", "H 1.867 -0.085 2.039", "H 0.297 -1.517 -0.522", "H 1.336 -1.423 0.703", "H 3.857 1.223 -0.230", "H -0.946 2.377 2.700", "H -1.221 -1.650 2.315", "H 1.606 1.122 -0.328"], "intermediate 1": ["O -2.434 -0.105 -1.950", "Ti -0.979 0.500 -0.973", "O -1.247 -0.998 0.542", "O -0.794 2.128 -1.885", "O 0.324 -0.525 -1.587", "Si 1.804 -1.404 -1.238", "O 1.911 -1.973 -2.813", "O 0.992 -2.289 -0.043", "O 2.543 0.051 -0.777", "F 3.265 -2.259 -0.883", "F -2.151 0.195 2.623", "O 0.512 1.350 0.405", "O -2.318 1.489 0.451", "O 0.247 1.028 3.070", "H -3.296 0.329 -1.849", "H -0.433 -1.562 0.574", "H -0.055 2.701 -1.632", "H 0.778 0.291 3.406", "H 1.551 -2.905 0.451", "H 3.443 -0.058 -0.436", "H 1.175 -1.662 -3.360", "H 1.384 0.983 0.112", "H 0.449 1.201 1.387", "H -2.328 1.081 1.376", "H -2.135 2.435 0.563", "H -0.687 0.677 3.014", "H -1.520 -0.700 1.454"], "saddle 2": ["O 0.499 1.441 1.261", "Ti 1.028 -0.404 0.217", "O 2.091 0.621 -0.985", "O 1.829 -2.106 0.090", "O -0.336 -0.456 -0.765", "Si -1.185 0.360 -2.679", "O 0.348 0.836 -3.021", "O -1.594 -1.237 -2.866", "O -2.118 1.314 -1.736", "F -1.842 0.828 -4.126", "F -1.919 1.851 0.796", "O 0.071 -1.114 2.066", "O 2.912 -0.047 1.799", "O -2.423 -0.236 2.217", "H 1.018 2.197 0.948", "H 3.050 0.698 -0.875", "H 1.409 -2.773 -0.473", "H -0.480 1.671 1.084", "H -1.307 -1.769 -2.109", "H -1.967 1.421 -0.759", "H 1.044 0.762 -2.321", "H -3.030 -0.812 1.729", "H -0.891 -0.832 2.154", "H 2.596 0.141 2.697", "H 3.439 -0.856 1.888", "H 0.075 -2.082 2.123", "H -2.317 0.581 1.648"], "the products' complex": ["O 0.576 1.121 0.554", "Ti 0.935 -1.006 0.182", "O 1.654 -0.440 -1.520", "O 1.867 -2.613 0.503", "O -0.588 -1.473 -0.327", "Si -1.526 0.985 -2.674", "O -2.308 2.020 -1.699", "O 0.073 1.256 -2.742", "O -1.886 -0.578 -2.410", "F -2.120 1.322 -4.137", "F -1.838 1.804 0.789", "O 0.464 -0.918 2.314", "O 3.123 -0.120 1.025", "O -1.993 0.017 2.660", "H 0.919 1.658 -0.176", "H 2.574 -0.137 -1.501", "H 1.394 -3.448 0.374", "H -0.390 1.406 0.669", "H 0.706 0.600 -2.308", "H -1.430 -0.995 -1.617", "H -2.151 1.949 -0.706", "H -2.643 -0.657 2.408", "H -0.472 -0.594 2.490", "H 3.560 -0.752 1.617", "H 3.001 0.679 1.561", "H 0.531 -1.788 2.737", "H -2.032 0.703 1.936"]}, "run_times": ["search by a learned potential (OrbMol-v2) plus a model of solvation (27 atoms): 542 s on 32 vCPUs (Intel Xeon).", "convergence of saddles, with the descents to their ends, by B3LYP-D4 in C-PCM water, in PySCF, 10 runs (27 atoms): 477 to 1,765 s each on 16 vCPUs (AMD EPYC, Intel Xeon).", "relaxation of the lowest candidates by B3LYP-D4 in C-PCM water, in PySCF, 7 runs (27 atoms): 58 to 774 s each on 16 vCPUs (AMD EPYC, Intel Xeon).", "search by a learned potential (OrbMol-v2) plus a model of solvation, 5 runs (12 to 27 atoms): 138 to 1,320 s each on 16 vCPUs (AMD EPYC, Intel Xeon).", "vibrations by B3LYP-D4 in C-PCM water, in PySCF, 5 runs (27 atoms): 721 to 1,167 s each on 32 vCPUs (AMD EPYC).", "def2-TZVPD single points in PySCF, in four functionals in SMD water, and in ωB97M-V also in C-PCM and a vacuum, 13 runs (27 atoms): 708 to 1,121 s each on 8 vCPUs (AMD EPYC, Intel Xeon).", "relaxation of the lowest candidates by B3LYP-D4 in C-PCM water, in PySCF (15 atoms): 236 s on 8 vCPUs (AMD EPYC).", "vibrations by B3LYP-D4 in C-PCM water, in PySCF (15 atoms): 231 s on 16 vCPUs (AMD EPYC).", "relaxation of the lowest candidates by B3LYP-D4 in C-PCM water, in PySCF, 7 runs (2 to 12 atoms): 12 to 163 s each on 4 vCPUs (AMD EPYC, Intel Xeon).", "vibrations by B3LYP-D4 in C-PCM water, in PySCF, 6 runs (2 to 12 atoms): 7 to 189 s each on 4 vCPUs (AMD EPYC, Intel Xeon).", "def2-TZVPD single points in PySCF, in four functionals in SMD water, and in ωB97M-V also in C-PCM and a vacuum, 6 runs (2 to 15 atoms): 11 to 328 s each on 4 vCPUs (AMD EPYC, Intel Xeon).", "search by a learned potential (OrbMol-v2) plus a model of solvation, 3 runs (2 to 9 atoms): 11 to 205 s each on 4 vCPUs (AMD EPYC, Intel Xeon)."]}